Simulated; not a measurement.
{"formula": "LaCu3Ni4O12", "space_group": "Im-3", "property": "magnetic ordering temperature, exchange couplings and magnons", "method": {"name": "r²SCAN linear response, with a classical Monte Carlo", "program": "The DFT code and UppASD 6.0.2"}, "notes": ["The spins are turned slightly, with all the electrons free to relax, and the energy is mapped on E = −Σ J e·e over pairs of unit vectors, so a positive J favours parallel spins.", "The response leaves out the U with which the crystal was relaxed.", "The Curie–Weiss temperature is much rougher than an ordering temperature, and can have the wrong sign where couplings compete.", "A coupling's neighbours are the number of such pairs that an atom of its first site has, on average.", "The remaining notes are on the crystal's structure and ground state.", "r²SCAN+U can choose the wrong magnetic order, or give one to a crystal that really has none."], "caution": "Some of these results are doubtful; see the notes after them.", "values": {"curie_temperature_K": 410, "mean_field_temperature_K": 634, "curie_weiss_temperature_K": 634, "model_keeps_the_order": true, "magnon_bandwidth_meV": 718, "spin_wave_stiffness_meV_Å2": 375, "exchange_stiffness_pJ_per_m": 3.1, "mean_spins_with_what_they_induce_μB": {"Ni": 1.0}, "chief_couplings": [{"pair": "Ni–Ni", "distance_Å": 3.63, "neighbours": 6, "J_meV": 29.6}, {"pair": "Ni–Ni", "distance_Å": 5.13, "neighbours": 6, "J_meV": 1.1}, {"pair": "Ni–Ni", "distance_Å": 5.13, "neighbours": 6, "J_meV": -0.4}, {"pair": "Ni–Ni", "distance_Å": 7.25, "neighbours": 6, "J_meV": -2.2}]}, "structure": {"cell": {"a": 7.254}, "sites": [["La", "2a", 0, 0, 0], ["Cu", "6b", 0, 0.5, 0.5], ["Ni", "8c", 0.25, 0.25, 0.25], ["O", "24g", 0, 0.1744, 0.3119]], "relaxed_in": "r²SCAN+U (U = 3 eV on Cu and 2.4 eV on Ni)", "starting_structure": "a calculated one from the Alexandria database"}, "ground_state": {"method": "r²SCAN+U", "program": "dft", "energy_above_hull_meV_per_atom": 25, "magnetic_order": "ferromagnetic"}, "notes_on_the_results": {"notes": ["An oxide or a halide without a gap is often a false metal, whose couplings can be far from the real crystal's.", "In this calculation it is a metal.", "All of one atom's couplings add up to: Ni +164 meV. The model fades them out between 12 and 24 Å, and each sum is of the faded ones, though the chief couplings are given whole.", "In the model this order is stable against every small turn, so no spiral, canting or other order lies lower.", "Moments this small change their size as they turn, which the model leaves out, so the temperatures may be wrong by a factor of two or more.", "The magnons are from linear spin-wave theory without anisotropy. The higher magnons would be broadened by the electrons' spin flips. The model holds these small moments at a fixed size, so its magnons may be far off.", "The response is on a k-mesh of 512 points, with a smearing of 0.1 eV.", "A metal's distant couplings converge slowly. In our test on 142 metals of up to 16 atoms, by the force theorem, a k-mesh 1.5 times as fine, with the couplings faded out by 36 Å, changed the mean-field temperature by a median 1%. It changed those stiffnesses and magnon speeds that we would give as values by a median 3%, and one in ten by over 14%, and it reversed the order's stability against small turns in 9 of the metals.", "The remaining notes are on the crystal's structure and ground state.", "The Ni ions lie on a symmetry axis and, by a rough count from the net moment, may have their d level partly filled, and no run started from a Jahn–Teller distortion that alternates from ion to ion. So r²SCAN+U could have missed a gap that needs such a distortion, or an order of the orbitals or charges.", "The crystal comes out as a metal with its U, which suits insulators: a U favours moments, and an order of charges or orbitals that would open a gap can be missed."]}, "run_times": {"this_property": ["r²SCAN single point (20 atoms, 5×5×5 k-mesh, spin-polarised, light settings): 23 s on 4 vCPUs (AMD EPYC).", "r²SCAN single point with exchange couplings (20 atoms, 8×8×8 k-mesh, spin-polarised): 7.4 min on 8 vCPUs (Intel Xeon).", "UppASD, classical Heisenberg Monte Carlo temperature scan with the model's ground state and spin waves (4 spins and 2,424 couplings per cell, supercells of some thousands of spins): 5.8 min on 2 vCPUs (AMD EPYC).", "Together these used 72 vCPU-minutes."]}}